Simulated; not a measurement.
{"material": "amorphous SiO₂/largely crystalline HfO₂ with an oxide layer of Nd, at 3.6×10¹⁴ cations/cm²", "family": "thinner and thicker dipole layers between amorphous silica and largely crystalline hafnia", "design": {"dopant": "Nd", "codopant": null, "share": 50, "cations": 4}, "added_cations_1e14_per_cm2": {"Nd": 3.63}, "method": "Learned potentials made this structure. NEP89 quenched the two films, and PET-MAD relaxed them, and then, with every mass set to 25 u, melted the middle of the stack at 5000 K, held it at 3200 K for 4.5 ps, cooled it to 1400 K in 9 ps and then to 100 K, and relaxed it. r²SCAN in our DFT code at 500 eV (PAW, Γ point, dipole correction) then relaxed it for up to 12 steps, towards 0.12 eV/Å. Atoms tagged 0 stayed where the potentials put them, and those tagged 2 moved as one body. The undoped stacks' and crystalline oxides' values were calculated beforehand in our DFT code, with the same PAW files. A threshold shift is the vacuum step of a blank, which is the same stack with a layer of HfO₂, less this stack's. The learned potential is poor for open 4f shells, so it melted La in place of Nd, and only the DFT relaxation tells the two apart. There Nd is trivalent, with its 4f electrons held in the core, so their levels are left out of the gap. The blank's layer has as many cations as this one. What HSE06 adds to the blank is taken from a blank with eight. No cell was tested for whether bonds still join the silica to the hafnia.", "check_against_measurements": "At this dose the method failed its check. With La, Al and Y, mean shifts from the blank were 0.165 V off, where predicting no shift gives 0.166, though the three came out in the measured order. From the stack with no layer, which wasn't the check's zero, they were 0.05 V off. The measured values were interpolated or scaled from other doses, and the other elements and quantities are unchecked at this one. No measured shift was compared for Nd.", "limits": "There is no silicon channel, gate metal or fixed charge, and the layer was put at the interface by hand. The potentials have no explicit long-range electrostatics. PET-MAD's energies favour large dipoles more than r²SCAN's do, so it probably exaggerates differences between layers. The slab's free faces can set its gap. The melt's height is fixed by an assumed volume for each oxide, which the added thickness mostly repeats.", "note": "This is one small glass. Its step scatters from glass to glass by 0.6 to 1.2 V, depending on the layer, so only the mean of many is a prediction. A state's shares are as our DFT code divides it among the atoms, and another division would give other shares.", "caution": "Some of these results are doubtful; see the notes after them.", "zero_of_the_shifts": "The blank only adds HfO₂ to HfO₂, which should shift nothing, yet its vacuum step lies 0.21 ± 0.05 V from that of the stack with no layer, for an unknown cause. So the zero of these shifts is unsure by about that much, and those from the blank were mostly more negative than the measured ones.", "threshold_shift_of_all_cells_V": {"mean": -0.3, "standard_error": 0.073, "cells": 127, "mean_from_the_stack_with_no_layer": -0.086}, "r2SCAN": {"vacuum_step_hafnia_less_silica_eV": -0.339, "slab_gap_eV": 4.301, "highest_filled_state_shares": {"Si": 0.0, "O": 0.96, "Hf": 0.04, "Nd": 0.0}, "lowest_empty_state_shares": {"Si": 0.2, "O": 0.63, "Hf": 0.13, "Nd": 0.04}, "threshold_shift_V": -0.982, "largest_force_left_eV_per_angstrom": 0.099, "dopants": {"Nd": {"effective_coordination_number": 6.01, "oxygen_bond_angstrom": 2.441, "share_of_its_oxygens_on_Si": 0.5, "share_of_its_oxygens_on_Hf": 0.72}}, "Si_O_Si_bridges": 40, "oxygens_on_one_Si": 16, "O_O_bonds": 0}, "structure_from_the_learned_potentials": {"cell_angstrom": [10.5, 10.5, 28.0], "elements": "Si Si O O O O Si Si O Si Si Si O O Si O O O O O Si Si Si O Si Si O O Si Si O Si O O O O O Si Si O O O O O O O O O O O Si O Si O O O Si O O O Si O O O O O O O O Si Si O O O O O Hf Hf Hf O O O Hf O O O O O Hf O Hf O Hf O O O O Hf O O Hf O Hf Hf Hf O O Hf Hf O Hf O O O O O Hf O O O O O Hf Hf Hf O Hf O Hf O O O O O O Hf O O O O O Hf O Hf Nd Nd O O O Nd O Nd O O", "tags": "1110111010001000001010101001111100010000111001100100101001011110011001011121111112121222212121211222122211121122221211122121211222111122222211211111111111", "positions_angstrom": [[0.075, 0.453, 10.573], [7.929, 1.222, 9.115], [2.402, 5.818, 9.576], [2.651, 1.291, 7.178], [9.675, 6.887, 11.518], [10.16, 9.435, 10.988], [3.451, 8.973, 12.506], [8.625, 1.405, 6.068], [8.289, 8.902, 12.672], [2.862, 2.906, 7.108], [1.826, 6.92, 8.461], [10.411, 3.842, 6.019], [3.378, 7.303, 12.606], [6.499, 3.457, 7.342], [7.624, 4.631, 7.386], [4.256, 3.054, 6.187], [7.015, 5.874, 6.562], [8.949, 10.359, 5.646], [2.606, 9.566, 13.716], [7.37, 8.236, 5.52], [0.75, 8.12, 15.562], [3.783, 0.12, 7.215], [3.477, 4.566, 9.794], [3.461, 9.398, 6.184], [8.953, 8.365, 11.344], [7.291, 8.768, 8.726], [8.755, 1.414, 7.712], [4.534, 8.266, 15.511], [10.064, 5.628, 12.45], [6.764, 4.106, 9.938], [10.06, 4.109, 11.783], [6.094, 7.979, 15.358], [2.096, 7.242, 5.315], [6.136, 8.044, 7.836], [7.091, 1.838, 5.582], [3.062, 3.89, 11.21], [9.135, 4.276, 6.931], [0.604, 6.722, 5.802], [6.324, 7.329, 6.373], [3.176, 3.6, 8.567], [0.026, 7.152, 16.653], [1.663, 7.113, 14.682], [6.992, 2.47, 9.66], [7.843, 4.937, 8.949], [9.776, 2.42, 5.436], [7.8, 8.158, 10.153], [1.559, 8.321, 9.166], [1.421, 3.504, 6.602], [3.222, 7.095, 7.638], [8.482, 1.98, 18.472], [3.409, 7.758, 6.16], [8.639, 8.682, 7.767], [5.82, 10.407, 13.626], [4.869, 7.239, 5.651], [5.035, 9.412, 12.58], [10.0, 7.893, 5.537], [8.78, 8.806, 6.119], [1.266, 0.296, 9.455], [7.026, 10.352, 8.974], [6.645, 9.358, 14.642], [2.445, 6.3, 13.567], [5.159, 4.708, 9.851], [0.771, 1.504, 11.588], [5.224, 0.85, 6.991], [3.758, 9.966, 8.676], [1.238, 5.594, 12.682], [3.494, 5.175, 14.033], [0.204, 5.249, 5.182], [0.657, 6.54, 7.42], [2.407, 9.646, 9.572], [5.748, 2.313, 6.47], [9.143, 1.14, 10.189], [1.697, 9.135, 16.375], [6.133, 2.574, 19.222], [7.853, 2.515, 22.813], [9.036, 3.285, 15.638], [7.247, 7.889, 18.67], [5.532, 4.374, 18.58], [8.704, 10.181, 14.266], [6.55, 6.662, 14.552], [7.065, 0.82, 13.16], [2.603, 6.02, 22.806], [10.478, 7.598, 18.631], [10.294, 2.518, 22.756], [6.027, 3.683, 14.063], [7.855, 6.014, 22.808], [2.596, 9.519, 22.81], [10.248, 7.771, 20.799], [8.999, 7.767, 22.386], [10.063, 8.84, 14.777], [6.412, 9.515, 21.285], [1.039, 2.341, 19.151], [9.0, 0.764, 22.388], [1.185, 5.944, 19.073], [7.526, 4.262, 20.996], [6.825, 4.303, 17.052], [8.813, 6.58, 18.474], [3.746, 0.766, 22.386], [4.998, 0.765, 20.801], [7.528, 0.763, 21.0], [1.384, 3.269, 12.153], [4.999, 7.764, 20.799], [3.746, 7.768, 22.383], [3.749, 4.267, 22.387], [9.658, 0.51, 18.814], [3.455, 2.03, 18.642], [8.12, 0.599, 15.956], [1.163, 6.02, 21.28], [3.375, 9.921, 15.553], [3.789, 10.143, 17.651], [6.413, 6.014, 21.284], [7.527, 7.766, 20.998], [4.998, 4.266, 20.803], [10.25, 0.766, 20.8], [0.999, 9.661, 19.096], [10.295, 6.019, 22.753], [0.418, 2.238, 15.535], [1.683, 2.934, 14.035], [3.771, 4.512, 17.692], [2.276, 7.771, 20.991], [2.278, 0.77, 20.994], [8.949, 9.143, 18.627], [6.412, 2.512, 21.286], [7.586, 2.298, 16.795], [1.16, 9.52, 21.28], [5.625, 1.743, 16.828], [5.129, 0.855, 18.604], [10.291, 9.52, 22.755], [1.163, 2.519, 21.282], [2.601, 2.519, 22.811], [7.118, 4.374, 11.481], [6.301, 9.642, 19.135], [1.144, 3.771, 16.713], [6.237, 6.147, 19.163], [5.037, 9.515, 22.753], [9.0, 4.264, 22.383], [5.043, 2.515, 22.759], [5.045, 6.019, 22.759], [7.848, 9.516, 22.818], [2.277, 4.268, 20.996], [2.419, 1.285, 16.031], [1.921, 4.087, 18.443], [10.249, 4.265, 20.797], [2.073, 0.706, 18.033], [8.13, 2.966, 13.157], [5.538, 5.54, 12.847], [2.915, 9.455, 11.078], [9.833, 1.316, 13.987], [0.174, 0.916, 17.124], [4.093, 3.047, 15.326], [9.164, 5.464, 13.765], [8.508, 5.721, 16.026], [4.686, 0.706, 14.459], [6.941, 7.784, 16.732]]}, "structure_after_r2SCAN": {"cell_angstrom": [10.5, 10.5, 28.0], "elements": "Si Si O O O O Si Si O Si Si Si O O Si O O O O O Si Si Si O Si Si O O Si Si O Si O O O O O Si Si O O O O O O O O O O O Si O Si O O O Si O O O Si O O O O O O O O Si Si O O O O O Hf Hf Hf O O O Hf O O O O O Hf O Hf O Hf O O O O Hf O O Hf O Hf Hf Hf O O Hf Hf O Hf O O O O O Hf O O O O O Hf Hf Hf O Hf O Hf O O O O O O Hf O O O O O Hf O Hf Nd Nd O O O Nd O Nd O O", "tags": "1110111010001000001010101001111100010000111001100100101001011110011001011121111112121222212121211222122211121122221211122121211222111122222211211111111111", "positions_angstrom": [[0.073, 0.469, 10.561], [7.922, 1.23, 9.122], [2.387, 5.821, 9.569], [2.651, 1.291, 7.178], [9.6, 6.936, 11.568], [10.158, 9.445, 10.962], [3.344, 9.033, 12.518], [8.625, 1.405, 6.068], [8.203, 9.054, 12.593], [2.862, 2.906, 7.108], [1.826, 6.92, 8.461], [10.411, 3.842, 6.019], [3.301, 7.36, 12.661], [6.499, 3.457, 7.342], [7.624, 4.631, 7.386], [4.256, 3.054, 6.187], [7.015, 5.874, 6.562], [8.949, 10.359, 5.646], [2.461, 9.647, 13.691], [7.37, 8.236, 5.52], [0.565, 8.226, 15.524], [3.783, 0.12, 7.215], [3.456, 4.567, 9.802], [3.461, 9.398, 6.184], [8.919, 8.42, 11.337], [7.291, 8.768, 8.726], [8.755, 1.414, 7.712], [4.39, 8.414, 15.484], [9.966, 5.68, 12.51], [6.746, 4.126, 9.956], [9.94, 4.139, 11.881], [5.94, 8.097, 15.284], [2.096, 7.242, 5.315], [6.136, 8.044, 7.836], [7.091, 1.838, 5.582], [3.013, 3.928, 11.227], [9.135, 4.276, 6.931], [0.604, 6.722, 5.802], [6.324, 7.329, 6.373], [3.176, 3.6, 8.567], [-0.234, 7.281, 16.584], [1.494, 7.2, 14.674], [6.992, 2.492, 9.663], [7.843, 4.937, 8.949], [9.776, 2.42, 5.436], [7.79, 8.15, 10.138], [1.542, 8.34, 9.108], [1.421, 3.504, 6.602], [3.222, 7.095, 7.638], [8.181, 2.068, 18.389], [3.409, 7.758, 6.16], [8.639, 8.682, 7.767], [5.671, 10.553, 13.607], [4.869, 7.239, 5.651], [4.898, 9.548, 12.565], [10.0, 7.893, 5.537], [8.78, 8.806, 6.119], [1.246, 0.315, 9.422], [7.026, 10.352, 8.974], [6.518, 9.471, 14.577], [2.327, 6.377, 13.601], [5.133, 4.718, 9.841], [0.771, 1.534, 11.562], [5.224, 0.85, 6.991], [3.758, 9.966, 8.676], [1.149, 5.646, 12.693], [3.359, 5.246, 14.099], [0.204, 5.249, 5.182], [0.657, 6.54, 7.42], [2.38, 9.659, 9.55], [5.748, 2.313, 6.47], [9.142, 1.149, 10.177], [1.524, 9.215, 16.356], [5.866, 2.733, 19.187], [7.553, 2.661, 22.766], [8.828, 3.445, 15.592], [7.01, 8.036, 18.618], [5.309, 4.529, 18.525], [8.562, 10.327, 14.188], [6.368, 6.775, 14.461], [6.9, 0.968, 13.103], [2.303, 6.166, 22.76], [10.245, 7.731, 18.572], [9.994, 2.664, 22.709], [5.882, 3.738, 14.139], [7.555, 6.16, 22.761], [2.296, 9.665, 22.763], [9.948, 7.917, 20.752], [8.699, 7.913, 22.338], [9.936, 9.019, 14.723], [6.112, 9.661, 21.238], [0.752, 2.472, 19.098], [8.7, 0.91, 22.341], [0.938, 6.071, 19.017], [7.225, 4.408, 20.949], [6.63, 4.473, 17.027], [8.578, 6.721, 18.42], [3.446, 0.912, 22.339], [4.698, 0.911, 20.754], [7.228, 0.909, 20.953], [1.294, 3.318, 12.161], [4.699, 7.91, 20.752], [3.446, 7.914, 22.336], [3.449, 4.413, 22.34], [9.409, 0.656, 18.754], [3.177, 2.179, 18.626], [7.898, 0.802, 15.822], [0.863, 6.166, 21.233], [3.19, 10.046, 15.535], [3.556, 10.292, 17.633], [6.113, 6.16, 21.238], [7.226, 7.912, 20.951], [4.698, 4.412, 20.756], [9.95, 0.912, 20.753], [0.74, 9.8, 19.049], [9.995, 6.165, 22.706], [0.226, 2.368, 15.509], [1.582, 3.012, 14.035], [3.559, 4.585, 17.596], [1.976, 7.916, 20.944], [1.978, 0.916, 20.947], [8.704, 9.29, 18.573], [6.112, 2.658, 21.239], [7.336, 2.46, 16.712], [0.86, 9.666, 21.233], [5.367, 1.925, 16.809], [4.878, 1.01, 18.582], [9.99, 9.666, 22.708], [0.863, 2.664, 21.235], [2.301, 2.665, 22.764], [7.023, 4.422, 11.51], [6.043, 9.785, 19.073], [0.942, 3.876, 16.688], [5.975, 6.309, 19.113], [4.737, 9.661, 22.706], [8.7, 4.41, 22.336], [4.743, 2.661, 22.712], [4.745, 6.165, 22.712], [7.548, 9.662, 22.771], [1.977, 4.414, 20.949], [2.215, 1.396, 15.997], [1.71, 4.197, 18.418], [9.949, 4.41, 20.75], [1.829, 0.824, 18.008], [7.995, 3.097, 13.248], [5.367, 5.496, 12.892], [2.828, 9.437, 11.061], [9.672, 1.486, 13.905], [-0.051, 1.051, 17.06], [3.852, 3.147, 15.371], [9.054, 5.568, 13.817], [8.272, 5.864, 16.022], [4.528, 0.822, 14.462], [6.784, 7.874, 16.657]]}, "notes_on_the_results": {"known_limit": "Where our DFT code holds a lanthanide's 4f shell in the core, it uses pslibrary's PAW files with an added f projector. That projector was set by agreement with VASP, so a repeat in VASP isn't wholly independent. "}, "run_times": ["melt and quench of 2 cells with the learned potential PET-MAD, 64 runs (154 atoms): 2,499 to 5,071 s each on 4 vCPUs (AMD EPYC, Intel Xeon).", "r²SCAN relaxation in our DFT code, 127 runs (154 atoms): 107 to 627 s each on 16 vCPUs (AMD EPYC, Intel Xeon).", "HSE06 single point in our DFT code, 4 runs (154 atoms): 523 to 857 s each on 16 vCPUs (AMD EPYC, Intel Xeon)."]}